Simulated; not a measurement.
{"formula": "K3BeF5", "space_group": "I4/mcm", "property": "orbital make-up of the electronic states", "method": {"name": "r²SCAN, with Löwdin's projections of the states", "program": "our DFT code", "known_error": "In our tests on 61 crystals, our DFT code and VASP agreed within 0.05 eV on a centre and 1 point on a share nine times in ten, but another choice of orbitals often changes a share by 10 to 60% of itself, and typically moves a centre by 0.1 eV, or by 0.3 for an early metal's d and 0.7 for a metal's p."}, "notes": ["Our DFT code projects the states on free atoms' orbitals, made orthogonal by Löwdin's method, and our own script averages over energy, so counts and shares are approximate.", "A shell's centre is the mean energy of the middle 80% of its filled states, over all its element's atoms, and its marks are the means around their 10% and 90% points. Its count includes its share of the bonds, so a formally empty shell has one too.", "What a shell has below the lowest energy that is counted, as in the 2s bands of N, O and F, is left out, so its count can be short.", "Energies are from the valence-band top, and states are counted down to −12 eV, or −17 for K 3p. A shell may have gaps between its marks, so its centre is a mean and needn't be a level. Weight in a distant band can pull a mark far out, and the centre too.", "The shares of the highest filled and the lowest empty state are means over any states that are degenerate with them. Those within 0.3 eV can differ, since a flatter band nearby can outweigh that state.", "The remaining notes are on the crystal's structure and ground state.", "A measured crystal that otherwise matches it is reported with a distortion to a lower symmetry, which the calculated one lacks.", "The gap of a halide in r²SCAN is typically 25 to 35% too narrow, by our tests."], "caution": "Some of these results are doubtful; see the notes after them.", "values": {"filled_shells": {"K 3p": {"electrons_per_atom": 6.0, "centre_eV": -9.98, "lower_mark_eV": -10.2, "upper_mark_eV": -9.7}, "F 2p": {"electrons_per_atom": 5.7, "centre_eV": -1.64, "lower_mark_eV": -3.3, "upper_mark_eV": -0.2}}, "shares_within_0.3_eV_of_the_valence_band_top_percent": {"F 2p": 97, "the rest": 3}, "shares_within_0.3_eV_of_the_conduction_band_bottom_percent": {"F 2p": 1, "the rest": 99}, "shares_of_the_highest_filled_state_percent": {"F 2p": 97, "the rest": 3}, "shares_of_the_lowest_empty_state_percent": {"the rest": 100}}, "structure": {"cell": {"a": 7.08, "c": 10.74}, "sites": [["K", "4a", 0, 0, 0.25], ["K", "8h", 0.1783, 0.6783, 0], ["Be", "4b", 0, 0.5, 0.25], ["F", "4c", 0, 0, 0], ["F", "16l", 0.1249, 0.6249, 0.3355]], "relaxed_in": "r²SCAN", "starting_structure": "a measured one from the Crystallography Open Database"}, "ground_state": {"method": "r²SCAN", "program": "our DFT code", "energy_above_hull_meV_per_atom": 0, "magnetic_order": "none"}, "notes_on_the_results": {"notes": ["The highest energy at which K 3p holds most of the states is −9.66 eV, and the next band begins 5.80 eV above that.", "The rest of the states lies in shells that aren't named, such as most elements' outer s, or in no orbital, as between the atoms. At the conduction-band bottom it is so large that the named shells are a poor description. Most metals' empty p shells aren't projected on, so their neighbours' counts and shares take in part of that weight.", "The remaining notes are on the crystal's structure and ground state.", "The crystal's relaxation began in space group P4/ncc with 36 atoms in the primitive cell, and ended within 0.03 Å of the higher symmetry of space group I4/mcm."]}, "run_times": {"this_property": ["Our DFT code, r²SCAN single point with density of states (18 atoms, 5×5×5 k-mesh, 11×11×11 k-mesh for the density of states): 25 s on 16 vCPUs (AMD EPYC)."]}}